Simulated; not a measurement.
{"formula": "Sr2RhO4", "space_group": "I4_1/acd", "property": "electric field gradients and quadrupole couplings", "method": {"name": "r²SCAN", "program": "dft", "known_error": "In our tests on 74 crystals, none a known magnet or with a U, 83 quadrupole couplings lay typically 10% from the measured ones, but small ones can be far off, and in four salts with nearly degenerate d orbitals Fe's Mössbauer splittings were mostly 1.6 to 3 times too large."}, "notes": ["The gradients are for atoms at rest. Vzz is the tensor's principal value of largest size. A coupling is the size of eQVzz/h, for the isotope's tabulated quadrupole moment Q (Stone, IAEA, INDC(NDS)-0833, 2021). A site's number counts its element's sites in the structure's order.", "The gradients are those of the magnetic state, whose order, uneven filling of the orbitals or slight distortion can give a site a gradient or an asymmetry that the structure's symmetry forbids. Where it makes a site's atoms differ, the largest is given. An NQR line leaves out the hyperfine field of that order, which would split it.", "The remaining notes are on the crystal's structure and ground state.", "Without a U, r²SCAN can turn an insulating oxide or halide with moments into a metal.", "r²SCAN can give a metal moments that are too large, or that the real one lacks, and can choose the wrong order."], "caution": "Some of these results are doubtful; see the notes after them.", "structure": {"origin_choice": 2, "cell": {"a": 5.448, "c": 25.834}, "sites": [["Sr", "16d", 0, 0.25, 0.0508], ["Rh", "8a", 0, 0.25, 0.375], ["O", "16d", 0, 0.25, 0.2953], ["O", "16f", 0.2004, 0.4504, 0.125]], "relaxed_in": "r²SCAN", "starting_structure": "a calculated one from the Materials Project"}, "values": {"sites": {"Sr": {"Vzz_1e21_V_per_m2": 5.75, "asymmetry": 0.9, "isotope": "87Sr", "quadrupole_coupling_size_MHz": 42.4, "highest_NQR_line_MHz": 6.58}, "Rh": {"Vzz_1e21_V_per_m2": 4.25, "asymmetry": 0.0}, "O1": {"Vzz_1e21_V_per_m2": 8.9, "asymmetry": 0.01, "Vzz_axis": "along c (towards a neighbouring Rh)", "isotope": "17O", "quadrupole_coupling_size_MHz": 5.51, "highest_NQR_line_MHz": 1.65}, "O2": {"Vzz_1e21_V_per_m2": 12.0, "asymmetry": 0.2, "Vzz_axis": "at right angles to c (towards a neighbouring Rh)", "isotope": "17O", "quadrupole_coupling_size_MHz": 7.45, "highest_NQR_line_MHz": 2.22}}}, "ground_state": {"method": "r²SCAN", "program": "dft", "energy_above_hull_meV_per_atom": 0, "magnetic_order": "ferromagnetic", "kind_of_order_is_decided_in_this_method": false}, "notes_on_the_results": {"notes": ["By Löwdin's projections, O1's p orbital along the axis of Vzz holds 1.50 electrons, and the two across it 1.73 each on average; O2's p orbital along the axis of Vzz holds 1.45 electrons, and the two across it 1.72 each on average. These counts move charge from anions to cations, so they compare only between sites with like neighbours, and to about 0.03 electron. In our tests such counts followed large changes of a gradient, but not always those of about 10%.", "At Sr and Rh, a coarser mesh of k-points may change the gradient by up to a quarter, or by 0.04 × 10²¹ V/m² where it is small.", "Where the asymmetry is near 1, Vzz's sign and axis say little.", "The remaining notes are on the crystal's structure and ground state.", "The magnetic order is undecided, since the lowest states are too close to rank with confidence.", "The Rh ions lie on a symmetry axis and, by a rough count from the net moment, may have their d level partly filled. Uniform strains that split it led to no clearly lower state, but no run started from a Jahn–Teller distortion that alternates from ion to ion. So r²SCAN could have missed a gap that needs such a distortion, or an order of the orbitals or charges.", "The ground state leaves out spin–orbit coupling, which is strong on Rh, and can change or remove the moments, and with them the order and any gap."]}, "run_times": {"this_property": ["r²SCAN single point with electric field gradients, 2 runs (28 atoms, spin-polarised): 18 s (128 k-points) and 60 s (256 k-points) on 16 vCPUs.", "r²SCAN single point (28 atoms, 256 k-points, spin-polarised): 56 s on 16 vCPUs (AMD EPYC).", "Together these used 36 vCPU-minutes."]}}